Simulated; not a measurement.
{"material": "amorphous Al₀.₆Mg₀.₄O₁.₃ on SiGe", "family": "amorphous insulators on silicon, germanium and other cubic channels", "design": {"channel": "SiGe", "host": "Al", "guest": "Mg", "share": 0.4, "nitrogen": 0}, "what": "one periodic stack of amorphous Al₀.₆Mg₀.₄O₁.₃ and SiGe(001), with two interfaces", "formula": "Al38Mg25Ge44O98Si44", "method": "A stack is periodic, with two abrupt interfaces on SiGe(001), and has no native oxide, interlayer, hydrogen or fixed charge. The insulator has just enough extra anions to take the electrons of the faces' cut bonds. The channel is an unstrained, ordered cell of eight atoms, and not a random alloy. The insulator was melted and quenched between the faces by the learned potential PET-MAD, with every mass set to 25 u, under restraints that keep the channel whole, its back bonds free of anions, the anions apart and the film unpolarised. Then r²SCAN relaxed it for up to about eight steps at one k-point, with the channel's inner planes held, and lined up the two sides by the potentials at their atoms. The insulator's edges are medians over 6 cells of the glass alone, which PET-MAD quenched and r²SCAN relaxed. They are from PBE0 with 1/ε∞ of exact exchange, in one snapshot of PET-MAD's zero-point and 300 K vibrations. The channel's edges are HSE06's at r²SCAN's lattice, with the valence edge raised as spin–orbit coupling raises r²SCAN's. The code is our DFT code, but for the channel's lattice and spin–orbit shift and the glass's ε∞, which are VASP's.", "check_against_measurements": {"summary": "This method failed its check, against internal photoemission from one group on 12 channels and photoemission from seven groups on silicon. Between channels, a change in the insulator's conduction edge over the channel's valence edge was 0.68 eV off (root mean square), where 0.5 was allowed and predicting no change gives 0.70. A change of insulator was 0.69 eV off for electrons, against 0.64, and 0.87 for holes, against 0.92. Without silica, both were about twice as far off as predicting no change. Against internal photoemission, the conduction edges of insulators other than silica lay 0.5 eV too low on silicon, on average, and 0.5 eV too high on germanium. Barriers for holes were 0.7 eV too high on average, and Al₂O₃'s and HfO₂'s on silicon 0.9 to 2.3 eV too high. Nine of the alloy channels weren't compared, SiGe among them. The channel's gap, which the barrier for electrons subtracts, is unchecked, as are the density, the permittivity and the bonds.", "properties": {}}, "caveats": ["The potential feels no long-range field, and it sets where the ions near the interface end up, and so the interface's dipole. Melting eight pairs again in r²SCAN moved their mean barriers by up to 0.7 eV, and the standard errors leave that out.", "A stack has a gap if r²SCAN gives it over 0.3 eV at its one k-point. The others are averaged in, and the mean is unsound if they are the majority.", "By our own rule, a cell is partly crystallised if its cations' strongest Bragg peak is over half a perfect crystal's. Glassy ones have 0.15 to 0.4 of it, and some lie between.", "The hybrid's gaps of these glasses can miss those of real films by about 2 eV either way. Silica's is 9.9 eV against a measured 8.9 (Afanas'ev and Stesmans, 2000)."], "this_stack": {"electron_barrier_ev": 2.514, "hole_barrier_ev": 3.46, "r2scan_gap_at_one_k_point_ev": 1.028}, "mean_of_all_stacks": {"electron_barrier_ev": 2.269, "hole_barrier_ev": 3.703, "percent_with_a_gap": 90.0}, "partly_crystallised": false, "strongest_bragg_peak_of_the_cations": 0.147, "mean_atom_of_the_channel_faces": {"bonds_to_insulator_anions": 1.938, "bonds_to_insulator_cations": 0.062, "bonds_along_the_face": 0.0, "share_with_under_four_bonds": 0.062}, "largest_force_left_ev_angstrom": 0.062, "quench_ps": 13.8, "structure_from_learned_potential": {"lattice_angstrom": [[11.106, 0.0, 0.0], [0.0, 11.106, 0.0], [0.0, 0.0, 31.765]], "sites_fractional": [["Si", 0.9914, 0.9656, 0.443], ["Ge", 0.279, 0.2651, 0.4324], ["Si", 0.0235, 0.5019, 0.4361], ["Ge", 0.2363, 0.7135, 0.4464], ["Si", 0.5014, 0.9587, 0.4396], ["Ge", 0.7603, 0.2595, 0.4288], ["Si", 0.4852, 0.4806, 0.4351], ["Ge", 0.7722, 0.7789, 0.4355], ["Si", 0.1296, 0.3733, 0.3909], ["Ge", 0.3858, 0.1034, 0.396], ["Si", 0.1206, 0.8603, 0.3976], ["Ge", 0.3796, 0.622, 0.3935], ["Si", 0.6229, 0.3808, 0.3906], ["Ge", 0.8975, 0.1175, 0.3962], ["Si", 0.6324, 0.8795, 0.3894], ["Ge", 0.89, 0.6269, 0.3958], ["Si", 0.006, 0.2492, 0.3496], ["Ge", 0.2433, 0.9949, 0.3524], ["Si", 0.0049, 0.7482, 0.3495], ["Ge", 0.2489, 0.5032, 0.3486], ["Si", 0.5016, 0.2428, 0.3507], ["Ge", 0.7545, 0.0099, 0.3492], ["Si", 0.5048, 0.7505, 0.35], ["Ge", 0.7528, 0.5075, 0.3505], ["Si", 0.1223, 0.125, 0.3059], ["Ge", 0.3778, 0.375, 0.3059], ["Si", 0.1223, 0.625, 0.3059], ["Ge", 0.3778, 0.875, 0.3059], ["Si", 0.6223, 0.125, 0.3059], ["Ge", 0.8778, 0.375, 0.3059], ["Si", 0.6223, 0.625, 0.3059], ["Ge", 0.8778, 0.875, 0.3059], ["Si", 0.0027, 0.0, 0.2622], ["Ge", 0.2472, 0.25, 0.2622], ["Si", 0.0027, 0.5, 0.2622], ["Ge", 0.2472, 0.75, 0.2622], ["Si", 0.5027, 0.0, 0.2622], ["Ge", 0.7472, 0.25, 0.2622], ["Si", 0.5027, 0.5, 0.2622], ["Ge", 0.7472, 0.75, 0.2622], ["Si", 0.1223, 0.375, 0.2185], ["Ge", 0.3778, 0.125, 0.2185], ["Si", 0.1223, 0.875, 0.2185], ["Ge", 0.3778, 0.625, 0.2185], ["Si", 0.6223, 0.375, 0.2185], ["Ge", 0.8778, 0.125, 0.2185], ["Si", 0.6223, 0.875, 0.2185], ["Ge", 0.8778, 0.625, 0.2185], ["Si", 0.0027, 0.25, 0.1748], ["Ge", 0.2472, 0.0, 0.1748], ["Si", 0.0027, 0.75, 0.1748], ["Ge", 0.2472, 0.5, 0.1748], ["Si", 0.5027, 0.25, 0.1748], ["Ge", 0.7472, 0.0, 0.1748], ["Si", 0.5027, 0.75, 0.1748], ["Ge", 0.7472, 0.5, 0.1748], ["Si", 0.1223, 0.125, 0.1311], ["Ge", 0.3778, 0.375, 0.1311], ["Si", 0.1223, 0.625, 0.1311], ["Ge", 0.3778, 0.875, 0.1311], ["Si", 0.6223, 0.125, 0.1311], ["Ge", 0.8778, 0.375, 0.1311], ["Si", 0.6223, 0.625, 0.1311], ["Ge", 0.8778, 0.875, 0.1311], ["Si", 0.0039, 0.0042, 0.0861], ["Ge", 0.2422, 0.2535, 0.0847], ["Si", 0.0058, 0.5022, 0.0831], ["Ge", 0.2428, 0.749, 0.0859], ["Si", 0.4976, 0.0085, 0.0894], ["Ge", 0.7518, 0.2461, 0.0883], ["Si", 0.501, 0.5052, 0.0886], ["Ge", 0.7484, 0.7474, 0.0856], ["Si", 0.1276, 0.3803, 0.0354], ["Ge", 0.3837, 0.1348, 0.0436], ["Si", 0.1198, 0.8783, 0.0413], ["Ge", 0.3797, 0.628, 0.0432], ["Si", 0.6237, 0.375, 0.0498], ["Ge", 0.8886, 0.138, 0.0414], ["Si", 0.6162, 0.8849, 0.0484], ["Ge", 0.8799, 0.6267, 0.0373], ["Si", 0.981, 0.2805, 0.9921], ["Ge", 0.2753, 0.9869, 0.0023], ["Si", 0.9725, 0.7882, 0.9962], ["Ge", 0.292, 0.4838, 0.9923], ["Si", 0.5048, 0.2691, 0.0026], ["Ge", 0.7544, 0.9984, 0.0053], ["Si", 0.4862, 0.7777, 0.0051], ["Ge", 0.7485, 0.4769, 0.9998], ["O", 0.0025, 0.1661, 0.8623], ["O", 0.04, 0.6048, 0.6425], ["O", 0.0351, 0.8932, 0.6452], ["O", 0.9617, 0.2233, 0.5132], ["Al", 0.5311, 0.5259, 0.636], ["Al", 0.7861, 0.5146, 0.8174], ["Mg", 0.4812, 0.4756, 0.9283], ["O", 0.9537, 0.4189, 0.8911], ["Al", 0.5188, 0.9835, 0.8662], ["Mg", 0.3886, 0.8497, 0.6606], ["O", 0.8213, 0.3539, 0.5499], ["Mg", 0.343, 0.5982, 0.7075], ["O", 0.5038, 0.8784, 0.9092], ["O", 0.668, 0.4838, 0.9518], ["O", 0.9787, 0.1411, 0.6602], ["Al", 0.1946, 0.5516, 0.5238], ["O", 0.3546, 0.987, 0.8701], ["O", 0.5606, 0.3843, 0.6621], ["Mg", 0.7785, 0.4291, 0.9092], ["O", 0.0553, 0.4844, 0.5395], ["O", 0.7416, 0.019, 0.9493], ["O", 0.8739, 0.8888, 0.46], ["Mg", 0.2265, 0.6002, 0.6279], ["Al", 0.5793, 0.7398, 0.916], ["Mg", 0.4312, 0.0401, 0.747], ["Mg", 0.5408, 0.2744, 0.5988], ["O", 0.7621, 0.0086, 0.6702], ["Al", 0.954, 0.3822, 0.5188], ["O", 0.7322, 0.4479, 0.7701], ["O", 0.8595, 0.783, 0.7934], ["Al", 0.0191, 0.9034, 0.5882], ["O", 0.5198, 0.5973, 0.6925], ["O", 0.0899, 0.0146, 0.7219], ["O", 0.2481, 0.7862, 0.9182], ["O", 0.3037, 0.5317, 0.9404], ["Mg", 0.3009, 0.0344, 0.5852], ["O", 0.3955, 0.3717, 0.4469], ["O", 0.234, 0.177, 0.5595], ["O", 0.3761, 0.5115, 0.6254], ["O", 0.2592, 0.0264, 0.9482], ["Mg", 0.1115, 0.1344, 0.518], ["O", 0.7223, 0.2536, 0.4803], ["Al", 0.3534, 0.1255, 0.6704], ["O", 0.7024, 0.6501, 0.826], ["Al", 0.6171, 0.9781, 0.6909], ["O", 0.264, 0.7227, 0.6709], ["O", 0.9315, 0.4315, 0.4665], ["O", 0.6226, 0.6492, 0.6232], ["O", 0.6916, 0.7454, 0.4813], ["O", 0.6776, 0.2043, 0.8017], ["Mg", 0.0945, 0.7482, 0.6836], ["O", 0.9494, 0.8091, 0.7216], ["Al", 0.9729, 0.88, 0.7727], ["O", 0.7073, 0.6869, 0.7285], ["O", 0.2499, 0.6412, 0.7553], ["Al", 0.5388, 0.7169, 0.4866], ["O", 0.4577, 0.3856, 0.8745], ["O", 0.612, 0.0117, 0.7449], ["Mg", 0.8371, 0.1137, 0.6232], ["Al", 0.3448, 0.9073, 0.9198], ["O", 0.0867, 0.9519, 0.8835], ["O", 0.0276, 0.2216, 0.9469], ["O", 0.3992, 0.2217, 0.6314], ["O", 0.6778, 0.8376, 0.5776], ["O", 0.7394, 0.2497, 0.7105], ["O", 0.4775, 0.2346, 0.5394], ["Al", 0.8056, 0.2085, 0.5251], ["Al", 0.5696, 0.5587, 0.8441], ["O", 0.9588, 0.023, 0.7954], ["O", 0.2609, 0.7102, 0.5035], ["Al", 0.0461, 0.5178, 0.8595], ["O", 0.4657, 0.0857, 0.8098], ["O", 0.1832, 0.6495, 0.5713], ["O", 0.7161, 0.2481, 0.6176], ["O", 0.5889, 0.2025, 0.9691], ["Al", 0.5185, 0.8377, 0.5719], ["Al", 0.0984, 0.8008, 0.9021], ["O", 0.3289, 0.1784, 0.7225], ["O", 0.388, 0.8743, 0.9846], ["O", 0.494, 0.7085, 0.539], ["Al", 0.2629, 0.7685, 0.7865], ["O", 0.132, 0.5759, 0.4625], ["Mg", 0.9965, 0.6196, 0.5785], ["Al", 0.7543, 0.8064, 0.8414], ["Al", 0.7523, 0.2918, 0.764], ["Mg", 0.5993, 0.5574, 0.7489], ["Mg", 0.9897, 0.4313, 0.7591], ["O", 0.2037, 0.4723, 0.8542], ["O", 0.9068, 0.2641, 0.7651], ["Mg", 0.8708, 0.8732, 0.6701], ["O", 0.8127, 0.7119, 0.6543], ["O", 0.4966, 0.5454, 0.7966], ["O", 0.5092, 0.6189, 0.8906], ["Al", 0.1881, 0.9806, 0.7627], ["O", 0.2408, 0.0347, 0.6474], ["O", 0.3144, 0.4455, 0.5316], ["O", 0.5518, 0.0483, 0.4743], ["Al", 0.9422, 0.263, 0.8999], ["Al", 0.854, 0.6944, 0.7451], ["Mg", 0.5874, 0.2813, 0.8497], ["O", 0.3252, 0.9014, 0.7575], ["O", 0.1215, 0.8487, 0.7864], ["Al", 0.8982, 0.5707, 0.6654], ["Mg", 0.8304, 0.8733, 0.9253], ["O", 0.312, 0.4258, 0.7123], ["O", 0.4624, 0.0196, 0.6819], ["O", 0.8728, 0.3762, 0.9809], ["Al", 0.7054, 0.328, 0.6655], ["O", 0.6899, 0.4409, 0.8553], ["O", 0.9162, 0.7863, 0.5751], ["Mg", 0.1545, 0.1107, 0.9067], ["O", 0.4186, 0.3726, 0.9809], ["Al", 0.3211, 0.1047, 0.8349], ["O", 0.5832, 0.1225, 0.8833], ["Al", 0.6751, 0.1483, 0.9268], ["Mg", 0.7987, 0.9313, 0.5477], ["Al", 0.9712, 0.0099, 0.851], ["O", 0.3429, 0.3432, 0.7992], ["O", 0.9264, 0.5656, 0.7211], ["O", 0.572, 0.8369, 0.6724], ["O", 0.2647, 0.2115, 0.8714], ["O", 0.3735, 0.8219, 0.5971], ["Mg", 0.4763, 0.523, 0.5428], ["O", 0.5204, 0.5567, 0.4774], ["Mg", 0.3817, 0.3685, 0.6626], ["Al", 0.6413, 0.6997, 0.6776], ["O", 0.3122, 0.7018, 0.8321], ["Al", 0.2605, 0.7832, 0.5577], ["O", 0.6345, 0.9255, 0.8304], ["O", 0.9233, 0.0254, 0.5779], ["O", 0.5627, 0.7104, 0.9698], ["Al", 0.3217, 0.2795, 0.5308], ["O", 0.9447, 0.5133, 0.8142], ["O", 0.0739, 0.6626, 0.8777], ["O", 0.4759, 0.9883, 0.5574], ["Al", 0.6232, 0.056, 0.7967], ["O", 0.2046, 0.096, 0.7986], ["O", 0.996, 0.7925, 0.9458], ["O", 0.0744, 0.0094, 0.4794], ["O", 0.7228, 0.7621, 0.8973], ["O", 0.8032, 0.449, 0.6484], ["Al", 0.7616, 0.7121, 0.5976], ["O", 0.8227, 0.5759, 0.5789], ["O", 0.1243, 0.3246, 0.7621], ["O", 0.7863, 0.2487, 0.9088], ["Al", 0.092, 0.034, 0.6671], ["Al", 0.7527, 0.4373, 0.5903], ["O", 0.4532, 0.8292, 0.4587], ["O", 0.2339, 0.239, 0.4843], ["Mg", 0.9001, 0.1627, 0.7133], ["Mg", 0.3207, 0.5405, 0.7999], ["O", 0.1655, 0.9086, 0.5652], ["Al", 0.2754, 0.3142, 0.7494], ["Mg", 0.0484, 0.1935, 0.7953], ["O", 0.8487, 0.8684, 0.9946], ["O", 0.7104, 0.0911, 0.541], ["Al", 0.5526, 0.0964, 0.5268], ["Al", 0.3122, 0.3528, 0.8537], ["O", 0.5905, 0.4473, 0.5837], ["Mg", 0.2712, 0.6324, 0.8867], ["O", 0.8548, 0.918, 0.8661]]}, "structure_after_r2scan": {"lattice_angstrom": [[11.106, 0.0, 0.0], [0.0, 11.106, 0.0], [0.0, 0.0, 31.765]], "sites_fractional": [["Si", 0.9886, 0.9667, 0.4409], ["Ge", 0.2725, 0.2657, 0.4337], ["Si", 0.0128, 0.4946, 0.4352], ["Ge", 0.223, 0.7057, 0.4467], ["Si", 0.4935, 0.9563, 0.4399], ["Ge", 0.767, 0.2647, 0.4305], ["Si", 0.4812, 0.478, 0.4349], ["Ge", 0.7677, 0.7801, 0.4361], ["Si", 0.1267, 0.3708, 0.3907], ["Ge", 0.3781, 0.1027, 0.3975], ["Si", 0.1161, 0.8567, 0.3971], ["Ge", 0.375, 0.6228, 0.3948], ["Si", 0.6231, 0.3784, 0.3918], ["Ge", 0.8964, 0.1195, 0.3955], ["Si", 0.6296, 0.8802, 0.3903], ["Ge", 0.8834, 0.6267, 0.3965], ["Si", 0.0047, 0.2483, 0.3486], ["Ge", 0.2412, 0.9923, 0.352], ["Si", 0.001, 0.745, 0.3492], ["Ge", 0.2472, 0.5022, 0.3487], ["Si", 0.4997, 0.2405, 0.3515], ["Ge", 0.753, 0.0086, 0.3492], ["Si", 0.5027, 0.7506, 0.3503], ["Ge", 0.7501, 0.5049, 0.3502], ["Si", 0.1223, 0.125, 0.3059], ["Ge", 0.3778, 0.375, 0.3059], ["Si", 0.1223, 0.625, 0.3059], ["Ge", 0.3778, 0.875, 0.3059], ["Si", 0.6223, 0.125, 0.3059], ["Ge", 0.8778, 0.375, 0.3059], ["Si", 0.6223, 0.625, 0.3059], ["Ge", 0.8778, 0.875, 0.3059], ["Si", 0.0027, 0.0, 0.2622], ["Ge", 0.2472, 0.25, 0.2622], ["Si", 0.0027, 0.5, 0.2622], ["Ge", 0.2472, 0.75, 0.2622], ["Si", 0.5027, 0.0, 0.2622], ["Ge", 0.7472, 0.25, 0.2622], ["Si", 0.5027, 0.5, 0.2622], ["Ge", 0.7472, 0.75, 0.2622], ["Si", 0.1223, 0.375, 0.2185], ["Ge", 0.3778, 0.125, 0.2185], ["Si", 0.1223, 0.875, 0.2185], ["Ge", 0.3778, 0.625, 0.2185], ["Si", 0.6223, 0.375, 0.2185], ["Ge", 0.8778, 0.125, 0.2185], ["Si", 0.6223, 0.875, 0.2185], ["Ge", 0.8778, 0.625, 0.2185], ["Si", 0.0027, 0.25, 0.1748], ["Ge", 0.2472, 0.0, 0.1748], ["Si", 0.0027, 0.75, 0.1748], ["Ge", 0.2472, 0.5, 0.1748], ["Si", 0.5027, 0.25, 0.1748], ["Ge", 0.7472, 0.0, 0.1748], ["Si", 0.5027, 0.75, 0.1748], ["Ge", 0.7472, 0.5, 0.1748], ["Si", 0.1223, 0.125, 0.1311], ["Ge", 0.3778, 0.375, 0.1311], ["Si", 0.1223, 0.625, 0.1311], ["Ge", 0.3778, 0.875, 0.1311], ["Si", 0.6223, 0.125, 0.1311], ["Ge", 0.8778, 0.375, 0.1311], ["Si", 0.6223, 0.625, 0.1311], ["Ge", 0.8778, 0.875, 0.1311], ["Si", 0.0026, 0.0032, 0.0864], ["Ge", 0.244, 0.2516, 0.0854], ["Si", 0.0047, 0.5014, 0.0835], ["Ge", 0.2434, 0.7476, 0.0866], ["Si", 0.4989, 0.0062, 0.0893], ["Ge", 0.7514, 0.2456, 0.0889], ["Si", 0.5011, 0.5034, 0.0889], ["Ge", 0.7488, 0.747, 0.0862], ["Si", 0.1258, 0.3758, 0.0366], ["Ge", 0.3822, 0.1306, 0.0434], ["Si", 0.1176, 0.8746, 0.0419], ["Ge", 0.3774, 0.6233, 0.0438], ["Si", 0.6216, 0.3712, 0.05], ["Ge", 0.8834, 0.1334, 0.0414], ["Si", 0.6148, 0.8789, 0.0481], ["Ge", 0.8762, 0.6237, 0.0378], ["Si", 0.9778, 0.2766, 0.9943], ["Ge", 0.273, 0.9808, 0.0032], ["Si", 0.9704, 0.7825, 0.9974], ["Ge", 0.2856, 0.4805, 0.993], ["Si", 0.502, 0.2664, 0.0028], ["Ge", 0.7509, 0.9923, 0.0051], ["Si", 0.4821, 0.772, 0.0055], ["Ge", 0.7468, 0.4727, 0.0008], ["O", 0.9971, 0.157, 0.8656], ["O", 0.026, 0.5914, 0.6439], ["O", 0.0145, 0.9064, 0.6432], ["O", 0.9468, 0.2216, 0.5154], ["Al", 0.5107, 0.5159, 0.6433], ["Al", 0.7757, 0.5077, 0.8187], ["Mg", 0.478, 0.478, 0.9318], ["O", 0.9558, 0.4106, 0.8926], ["Al", 0.5079, 0.984, 0.8624], ["Mg", 0.366, 0.8447, 0.6626], ["O", 0.7964, 0.3507, 0.549], ["Mg", 0.3287, 0.5897, 0.7055], ["O", 0.4934, 0.8786, 0.9063], ["O", 0.6673, 0.481, 0.9525], ["O", 0.9693, 0.1509, 0.6579], ["Al", 0.1769, 0.546, 0.525], ["O", 0.3439, 1.0, 0.87], ["O", 0.5578, 0.3833, 0.6726], ["Mg", 0.7744, 0.4193, 0.9096], ["O", 0.0331, 0.4837, 0.5382], ["O", 0.7294, 0.011, 0.9494], ["O", 0.8717, 0.8899, 0.4578], ["Mg", 0.2064, 0.5969, 0.63], ["Al", 0.5651, 0.7392, 0.9146], ["Mg", 0.425, 0.029, 0.7459], ["Mg", 0.5225, 0.27, 0.601], ["O", 0.744, 0.9939, 0.6639], ["Al", 0.931, 0.3796, 0.5188], ["O", 0.726, 0.4381, 0.7714], ["O", 0.8475, 0.7745, 0.7962], ["Al", 0.9968, 0.9039, 0.5878], ["O", 0.5033, 0.5951, 0.6992], ["O", 0.0723, 0.0403, 0.7216], ["O", 0.2503, 0.7826, 0.9151], ["O", 0.2967, 0.5267, 0.9409], ["Mg", 0.279, 0.023, 0.5843], ["O", 0.3898, 0.3717, 0.4476], ["O", 0.2193, 0.1704, 0.5601], ["O", 0.3499, 0.5006, 0.6451], ["O", 0.2545, 0.0203, 0.9495], ["Mg", 0.0977, 0.1358, 0.5174], ["O", 0.7166, 0.2338, 0.4796], ["Al", 0.3411, 0.1234, 0.6697], ["O", 0.6855, 0.6386, 0.8273], ["Al", 0.6044, 0.9698, 0.6882], ["O", 0.2431, 0.7192, 0.6725], ["O", 0.9175, 0.4195, 0.4641], ["O", 0.6032, 0.6377, 0.6289], ["O", 0.6863, 0.7489, 0.4823], ["O", 0.6733, 0.1931, 0.7998], ["Mg", 0.0901, 0.6998, 0.7037], ["O", 0.9337, 0.8128, 0.7246], ["Al", 0.9535, 0.8787, 0.7763], ["O", 0.6966, 0.6731, 0.7316], ["O", 0.2079, 0.6447, 0.7501], ["Al", 0.5337, 0.7143, 0.4868], ["O", 0.4578, 0.3895, 0.8771], ["O", 0.6062, 0.0014, 0.7426], ["Mg", 0.8241, 0.1128, 0.6247], ["Al", 0.3369, 0.9109, 0.9168], ["O", 0.0788, 0.9434, 0.8865], ["O", 0.0243, 0.215, 0.9499], ["O", 0.3872, 0.2341, 0.6367], ["O", 0.6534, 0.8268, 0.581], ["O", 0.7496, 0.2372, 0.7113], ["O", 0.4609, 0.2314, 0.5414], ["Al", 0.7913, 0.1981, 0.5274], ["Al", 0.5541, 0.5396, 0.8472], ["O", 0.9458, 0.0214, 0.7989], ["O", 0.2424, 0.7057, 0.504], ["Al", 0.0451, 0.5112, 0.8603], ["O", 0.4632, 0.0622, 0.8088], ["O", 0.1658, 0.6411, 0.5725], ["O", 0.7025, 0.2552, 0.6189], ["O", 0.582, 0.2021, 0.9678], ["Al", 0.4961, 0.8305, 0.5724], ["Al", 0.0969, 0.7912, 0.9032], ["O", 0.3244, 0.1848, 0.722], ["O", 0.3834, 0.8682, 0.9865], ["O", 0.482, 0.7024, 0.5384], ["Al", 0.2437, 0.7718, 0.7816], ["O", 0.1212, 0.567, 0.4625], ["Mg", 0.9746, 0.6146, 0.5805], ["Al", 0.743, 0.7964, 0.8429], ["Al", 0.7549, 0.283, 0.7645], ["Mg", 0.5839, 0.5447, 0.7528], ["Mg", 0.9922, 0.4333, 0.7638], ["O", 0.2086, 0.4713, 0.8505], ["O", 0.9123, 0.2677, 0.7673], ["Mg", 0.8633, 0.8664, 0.6701], ["O", 0.7978, 0.7053, 0.6571], ["O", 0.4783, 0.5196, 0.8004], ["O", 0.4902, 0.6188, 0.8902], ["Al", 0.1698, 0.9877, 0.7609], ["O", 0.2287, 0.0334, 0.6473], ["O", 0.3006, 0.4436, 0.5345], ["O", 0.5337, 0.0444, 0.4766], ["Al", 0.9406, 0.256, 0.9031], ["Al", 0.8417, 0.6931, 0.747], ["Mg", 0.5737, 0.2743, 0.8459], ["O", 0.3025, 0.9017, 0.7509], ["O", 0.1062, 0.8543, 0.7848], ["Al", 0.8857, 0.567, 0.6675], ["Mg", 0.8214, 0.8619, 0.9264], ["O", 0.3281, 0.4283, 0.7349], ["O", 0.4516, 0.0196, 0.6806], ["O", 0.8724, 0.3744, 0.9826], ["Al", 0.7013, 0.3233, 0.6697], ["O", 0.6834, 0.4292, 0.8565], ["O", 0.8943, 0.7831, 0.5775], ["Mg", 0.1506, 0.1032, 0.9078], ["O", 0.4151, 0.3719, 0.9827], ["Al", 0.3183, 0.1229, 0.8336], ["O", 0.5765, 0.1208, 0.8819], ["Al", 0.6674, 0.1428, 0.9261], ["Mg", 0.7724, 0.9251, 0.553], ["Al", 0.9626, 0.0017, 0.8543], ["O", 0.359, 0.2762, 0.81], ["O", 0.9318, 0.573, 0.7234], ["O", 0.549, 0.8275, 0.676], ["O", 0.251, 0.2149, 0.8764], ["O", 0.3515, 0.8122, 0.597], ["Mg", 0.4691, 0.5171, 0.5415], ["O", 0.5183, 0.553, 0.4775], ["Mg", 0.3844, 0.3536, 0.6824], ["Al", 0.623, 0.6932, 0.6823], ["O", 0.3052, 0.7015, 0.8242], ["Al", 0.2367, 0.7768, 0.5582], ["O", 0.632, 0.9178, 0.8303], ["O", 0.902, 0.0265, 0.5756], ["O", 0.5515, 0.7057, 0.9682], ["Al", 0.3062, 0.2772, 0.5334], ["O", 0.9356, 0.5104, 0.8172], ["O", 0.0762, 0.6556, 0.8772], ["O", 0.4545, 0.982, 0.5585], ["Al", 0.6215, 0.0433, 0.7943], ["O", 0.1975, 0.0965, 0.7984], ["O", 0.9989, 0.7741, 0.9477], ["O", 0.0736, 0.013, 0.4766], ["O", 0.7117, 0.7524, 0.8983], ["O", 0.7949, 0.4439, 0.6521], ["Al", 0.7377, 0.7022, 0.6017], ["O", 0.7998, 0.5676, 0.5817], ["O", 0.1323, 0.3337, 0.7753], ["O", 0.7855, 0.2404, 0.9117], ["Al", 0.0774, 0.0378, 0.6651], ["Al", 0.7333, 0.4252, 0.5937], ["O", 0.4477, 0.8244, 0.4579], ["O", 0.2226, 0.2438, 0.4855], ["Mg", 0.9226, 0.1671, 0.7156], ["Mg", 0.3023, 0.5408, 0.7932], ["O", 0.1436, 0.9029, 0.5644], ["Al", 0.2787, 0.2967, 0.7608], ["Mg", 0.0427, 0.1951, 0.8024], ["O", 0.849, 0.8657, 0.9925], ["O", 0.6877, 0.0878, 0.5444], ["Al", 0.5325, 0.0916, 0.5289], ["Al", 0.3116, 0.3501, 0.8588], ["O", 0.5649, 0.4424, 0.5892], ["Mg", 0.2804, 0.6344, 0.8819], ["O", 0.85, 0.9038, 0.8681]]}, "definitions": "The barrier for holes is the channel's valence edge less the insulator's, and that for electrons is the insulator's conduction edge less the channel's. By our own rule, the glass's valence edge passes over one filled level for every 20 anions, which in oxides usually puts it 0.2 to 0.7 eV under the highest, and with nitrogen can put it further. Its conduction edge passes over up to as many empty levels that are spread over fewer than ten atoms.", "run_times": ["r²SCAN and HSE06 on the channel's crystal in our DFT code (8 atoms): 40 s on 16 vCPUs (AMD EPYC).", "melt, quench and vibrations of the glass with PET-MAD, 6 runs (131 atoms): 1,795 to 3,274 s each on 4 vCPUs (AMD EPYC, Intel Xeon).", "r²SCAN relaxation of the glass in our DFT code, 6 runs (131 atoms): 74 to 202 s each on 16 vCPUs (AMD EPYC, Intel Xeon).", "levels of the glass in our DFT code, once with HSE06 and twice with dielectric-dependent PBE0, 6 runs (131 atoms): 227 to 406 s each on 16 vCPUs (AMD EPYC).", "melt and quench of the insulator on the channel with PET-MAD, 10 runs (249 atoms): 573 to 1,415 s each on 16 vCPUs (AMD EPYC, Intel Xeon).", "r²SCAN relaxation of the stack in our DFT code, 10 runs (249 atoms): 131 to 467 s each on 16 vCPUs (AMD EPYC, Intel Xeon)."]}